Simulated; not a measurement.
{"formula": "SrRh4B", "space_group": "P6/mmm", "property": "plasma frequency and Fermi velocity", "method": {"name": "r²SCAN", "program": "The DFT code and BoltzTraP2 26.3.1", "known_error": "In our tests on 28 metals, its plasma frequencies missed the measured ones by 13% in the median and were mostly too high, most of all in the magnets Fe and FeSn, at 1.7 and 2.6 times the measured."}, "notes": ["BoltzTraP2 interpolated the bands from 1512 irreducible k-points. The sums over the Fermi surface are at 300 K, without spin–orbit coupling. The plasma frequency is Drude's, unscreened. All electrons are taken to have one mean free path λ, which isn't calculated. Correlations that make electrons heavier are left out."], "structure": {"cell": {"a": 5.497, "c": 7.186}, "sites": [["Sr", "1a", 0, 0, 0], ["Sr", "1b", 0, 0, 0.5], ["Rh", "2c", "1/3", "2/3", 0], ["Rh", "6i", 0.5, 0, 0.2995], ["B", "2d", "1/3", "2/3", 0.5]], "relaxed_in": "r²SCAN", "starting_structure": "a calculated one from the Alexandria database"}, "values": {"plasma_frequency_eV": 3.82, "rms_fermi_velocity_1e5_m_per_s": 2.95, "resistivity_times_mean_free_path_1e-16_ohm_m2": 11.0, "lowest_plasma_frequency_eV": 3.73, "highest_plasma_frequency_eV": 3.97, "resistivity_times_mean_free_path_along_best_axis_1e-16_ohm_m2": 9.08, "resistivity_times_mean_free_path_along_worst_axis_1e-16_ohm_m2": 12.4}, "ground_state": {"method": "r²SCAN", "program": "dft", "energy_above_hull_meV_per_atom": 47, "magnetic_order": "none"}, "notes_on_the_results": {"notes": ["The plasma frequency is 3.73 eV in the ab plane and 3.97 along c, with a root mean square of 3.82. On their own k-mesh, these sums have 1.00 states per eV and atom at the Fermi level.", "The resistivity times λ is 12.4 × 10⁻¹⁶ Ω m² in the ab plane and 9.08 along c, with a harmonic mean of 11.0."]}, "run_times": {"this_property": ["r²SCAN single point with band energies (12 atoms, 294 k-points, bands at 48 k-points): 18 s on 4 vCPUs (Intel Xeon).", "r²SCAN single point with band energies, 9 runs (12 atoms, 294 k-points): from 10 s (bands at 95 k-points) to 25 s (bands at 610 k-points) on 16 vCPUs, summing to 2.1 min.", "BoltzTraP2, band interpolation and Boltzmann transport, 5 runs (12 atoms, 9 bands): from 3 s (48 irreducible k-points) to 20 s (1,512 irreducible k-points) on 4 vCPUs (AMD EPYC), summing to 37 s.", "Together these used 38 vCPU-minutes."]}}